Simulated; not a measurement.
{"material": "amorphous SiO₂/largely crystalline HfO₂ with an oxide layer of 50% Ga and 50% Nb", "family": "dipole layers between amorphous silica and largely crystalline hafnia", "design": {"dopant": "Ga", "codopant": "Nb", "share": 50}, "added_cations_1e14_per_cm2": {"Ga": 3.63, "Nb": 3.63}, "method": "Learned potentials made this structure. NEP89 quenched the two films, and PET-MAD relaxed them, and then, with every mass set to 25 u, melted the middle of the stack at 5000 K, held it at 3200 K for 4.5 ps, cooled it to 1400 K in 9 ps and then to 100 K, and relaxed it. r²SCAN at 500 eV (PAW, Γ point, dipole correction) then relaxed it for up to 12 steps, towards 0.12 eV/Å. Atoms tagged 0 stayed where the potentials put them, and those tagged 2 moved as one body. The undoped stacks' and crystalline oxides' values were calculated beforehand in the DFT code, with the same PAW files. A threshold shift is the vacuum step of a blank, which is the same stack with a layer of HfO₂, less this stack's.", "check_against_measurements": "This method missed its check: for six elements, differences between mean shifts were 0.32 V off, where 0.25 was allowed and predicting no change gives 0.44. That supports a large change's direction, and not its size. The other quantities are unchecked. No measured shift was compared for Ga. No measured shift was compared for Nb.", "limits": "There is no silicon channel, gate metal or fixed charge, and the layer was put at the interface by hand. The potentials have no explicit long-range electrostatics. PET-MAD's energies favour large dipoles more than r²SCAN's do, so it probably exaggerates differences between layers. The slab's free faces can set its gap. The melt's height is fixed by an assumed volume for each oxide, which the added thickness mostly repeats.", "note": "This is one small glass. Its step scatters from glass to glass by 0.6 to 1.2 V, depending on the layer, so only the mean of many is a prediction. A state's shares are as the DFT code divides it among the atoms, and another division would give other shares.", "zero_of_the_shifts": "The blank only adds HfO₂ to HfO₂, which should shift nothing, yet its vacuum step lies 0.26 ± 0.05 V from that of the stack with no layer, for an unknown cause. So the zero of these shifts is unsure by about that much, and those from the blank were mostly more negative than the measured ones. This layer's mean shift is negative from the blank and positive from the stack with no layer, so the calculation doesn't show which way it moves a threshold.", "threshold_shift_of_all_cells_V": {"mean": -0.053, "standard_error": 0.07, "cells": 127, "mean_from_the_stack_with_no_layer": 0.209}, "r2SCAN": {"vacuum_step_hafnia_less_silica_eV": -0.429, "slab_gap_eV": 3.543, "highest_filled_state_shares": {"O": 0.95, "Si": 0.0, "Hf": 0.05, "Nb": 0.0, "Ga": 0.0}, "lowest_empty_state_shares": {"O": 0.34, "Si": 0.02, "Hf": 0.03, "Nb": 0.6, "Ga": 0.01}, "threshold_shift_V": -0.91, "largest_force_left_eV_per_angstrom": 0.323, "dopants": {"Ga": {"effective_coordination_number": 3.9, "oxygen_bond_angstrom": 1.858, "share_of_its_oxygens_on_Si": 0.57, "share_of_its_oxygens_on_Hf": 0.36}, "Nb": {"effective_coordination_number": 4.85, "oxygen_bond_angstrom": 1.936, "share_of_its_oxygens_on_Si": 0.35, "share_of_its_oxygens_on_Hf": 0.45}}, "Si_O_Si_bridges": 42, "oxygens_on_one_Si": 12, "O_O_bonds": 0}, "structure_from_the_learned_potentials": {"cell_angstrom": [10.5, 10.5, 30.0], "elements": "O Si O O O O Si O O O Si O O O Si O O Si O Si O Si O O O Si O Si Si O Si Si O O O O Si O O O O O Si O O O O O Si Si Si Si O O O O O O O O Si O O Si Si Si O O Si O Si O Hf O O O Hf Hf Hf O O O Hf Hf O O O Hf Hf O O Hf O O O O Hf O O Hf Hf Hf O O O O O O Hf O Hf O O O O O Hf O Hf Hf O Hf O Hf O O O O O O Hf O Hf O O O O O Hf Hf O O O O O O Nb Nb O O O O Ga O Ga Ga O O O Nb Nb O O O O O O Ga", "tags": "101011110110010110111010100010111101110000100001001010100100000101101100222222211122122112121111122112221122211121212121212121212211221212111211111111111111111111111111", "positions_angstrom": [[6.434, 1.915, 13.55], [9.276, 6.598, 9.157], [1.399, 10.211, 10.772], [2.996, 5.014, 5.44], [7.42, 2.669, 11.185], [8.477, 8.214, 11.821], [2.006, 2.826, 15.103], [10.24, 9.748, 12.865], [1.563, 6.036, 7.171], [8.873, 6.031, 10.6], [1.17, 9.388, 12.175], [9.256, 2.443, 7.724], [2.486, 1.594, 9.164], [7.504, 10.031, 13.4], [8.118, 1.306, 7.613], [8.659, 0.272, 11.099], [4.202, 6.42, 12.373], [5.619, 5.34, 8.711], [3.485, 0.98, 11.533], [2.77, 0.361, 10.189], [7.979, 3.922, 13.382], [3.418, 9.474, 7.694], [2.78, 2.027, 13.906], [8.483, 7.932, 8.638], [4.734, 0.115, 13.714], [4.455, 5.193, 6.142], [5.246, 6.572, 5.78], [1.819, 4.564, 6.507], [6.195, 0.416, 13.012], [4.248, 5.209, 7.8], [3.274, 0.683, 13.118], [0.828, 3.951, 10.581], [0.877, 3.969, 14.597], [0.043, 3.376, 11.763], [0.328, 7.123, 9.103], [9.463, 6.062, 13.166], [8.722, 9.705, 12.328], [1.978, 5.04, 10.771], [0.644, 3.569, 9.011], [4.739, 2.2, 7.857], [10.146, 8.079, 6.729], [4.772, 8.794, 7.118], [8.442, 6.631, 12.049], [6.522, 4.073, 8.192], [7.016, 1.912, 6.579], [3.622, 9.763, 9.296], [6.17, 6.789, 8.238], [6.124, 0.427, 11.376], [5.922, 2.996, 7.1], [5.887, 7.631, 6.865], [7.391, 1.155, 10.612], [8.675, 8.676, 7.213], [2.251, 9.952, 13.271], [8.685, 10.321, 7.262], [1.628, 1.849, 16.297], [0.257, 4.085, 6.404], [2.465, 3.141, 7.028], [5.511, 4.052, 12.391], [2.119, 8.528, 7.547], [7.323, 1.287, 9.028], [10.026, 3.853, 7.857], [3.101, 0.407, 6.961], [5.366, 3.873, 5.84], [5.5, 5.572, 11.846], [0.922, 7.451, 7.61], [6.822, 3.151, 12.606], [5.33, 5.428, 10.259], [9.201, 5.213, 8.258], [3.998, 6.681, 14.248], [6.877, 6.272, 12.286], [3.167, 1.871, 7.709], [7.318, 8.254, 6.375], [9.722, 2.366, 23.031], [8.367, 9.37, 24.491], [3.116, 5.865, 24.501], [8.366, 5.865, 24.493], [9.734, 5.864, 23.024], [7.065, 4.113, 24.13], [9.734, 9.367, 23.022], [9.526, 5.767, 20.844], [1.071, 6.319, 16.964], [9.415, 9.358, 20.95], [1.82, 7.615, 24.131], [7.071, 7.616, 24.122], [1.688, 5.912, 20.607], [8.308, 0.63, 22.541], [5.917, 2.368, 24.559], [0.211, 2.17, 19.195], [7.977, 7.602, 20.418], [3.058, 4.108, 22.55], [1.658, 2.281, 20.692], [1.812, 0.618, 24.138], [8.902, 2.837, 18.417], [4.077, 0.578, 18.807], [4.935, 5.644, 17.332], [4.855, 5.361, 14.683], [5.534, 9.409, 18.895], [0.664, 2.366, 24.56], [5.587, 4.113, 22.746], [5.375, 2.325, 19.212], [2.548, 4.106, 20.499], [4.482, 5.866, 23.028], [0.338, 4.113, 22.748], [5.926, 5.871, 24.551], [4.063, 4.091, 19.264], [6.366, 7.501, 19.031], [3.07, 7.618, 22.547], [5.586, 0.62, 22.746], [4.47, 2.367, 23.038], [4.244, 2.154, 20.904], [2.847, 0.568, 20.475], [6.953, 9.379, 20.5], [5.927, 9.364, 24.552], [6.991, 5.693, 20.678], [5.597, 7.617, 22.734], [1.41, 7.637, 18.983], [7.065, 0.618, 24.13], [9.517, 2.419, 20.862], [4.481, 9.367, 23.03], [0.129, 9.367, 19.241], [3.108, 2.369, 24.519], [2.848, 7.716, 20.48], [8.309, 4.107, 22.542], [8.159, 4.06, 20.284], [0.675, 5.869, 24.555], [4.215, 9.365, 20.846], [3.116, 9.369, 24.502], [4.24, 6.144, 20.845], [0.338, 0.62, 22.747], [3.057, 0.629, 22.552], [5.488, 5.71, 19.318], [4.432, 2.453, 17.123], [1.813, 4.113, 24.137], [8.358, 2.368, 24.51], [6.663, 3.679, 16.021], [0.349, 7.616, 22.738], [6.935, 2.451, 20.653], [8.322, 7.618, 22.537], [8.0, 0.633, 20.407], [0.149, 5.989, 19.101], [1.616, 9.426, 20.682], [0.674, 9.363, 24.554], [3.707, 8.157, 18.563], [0.955, 4.065, 18.966], [9.395, 7.749, 18.992], [5.87, 9.405, 16.934], [2.221, 8.093, 17.195], [9.45, 4.452, 14.352], [1.58, 0.685, 18.72], [9.472, 0.482, 18.998], [4.837, 8.062, 14.182], [8.865, 5.468, 15.752], [1.842, 5.569, 15.528], [1.377, 7.845, 11.84], [4.766, 9.157, 15.599], [2.976, 0.973, 17.264], [2.93, 4.044, 15.732], [3.218, 7.094, 15.797], [0.765, 9.165, 17.171], [8.262, 3.985, 17.057], [4.901, 4.214, 16.263], [2.384, 6.167, 13.838], [9.211, 3.035, 15.715], [6.59, 0.717, 18.888], [6.613, 4.004, 18.661], [3.169, 9.789, 16.347], [8.844, 5.264, 18.416], [2.286, 6.329, 11.985]]}, "structure_after_r2SCAN": {"cell_angstrom": [10.5, 10.5, 30.0], "elements": "O Si O O O O Si O O O Si O O O Si O O Si O Si O Si O O O Si O Si Si O Si Si O O O O Si O O O O O Si O O O O O Si Si Si Si O O O O O O O O Si O O Si Si Si O O Si O Si O Hf O O O Hf Hf Hf O O O Hf Hf O O O Hf Hf O O Hf O O O O Hf O O Hf Hf Hf O O O O O O Hf O Hf O O O O O Hf O Hf Hf O Hf O Hf O O O O O O Hf O Hf O O O O O Hf Hf O O O O O O Nb Nb O O O O Ga O Ga Ga O O O Nb Nb O O O O O O Ga", "tags": "101011110110010110111010100010111101110000100001001010100100000101101100222222211122122112121111122112221122211121212121212121212211221212111211111111111111111111111111", "positions_angstrom": [[6.531, 1.91, 13.502], [9.276, 6.598, 9.157], [1.457, 10.215, 10.798], [2.996, 5.014, 5.44], [7.643, 2.558, 11.18], [8.585, 8.15, 11.84], [2.345, 2.648, 15.166], [10.376, 9.704, 12.859], [1.563, 6.036, 7.171], [8.894, 5.993, 10.582], [1.296, 9.332, 12.174], [9.256, 2.443, 7.724], [2.486, 1.594, 9.164], [7.699, 10.048, 13.382], [8.118, 1.306, 7.613], [8.791, 0.142, 11.005], [4.285, 6.313, 12.372], [5.619, 5.34, 8.711], [3.599, 0.921, 11.52], [2.811, 0.366, 10.198], [8.035, 4.068, 13.173], [3.418, 9.474, 7.694], [3.087, 1.846, 13.963], [8.483, 7.932, 8.638], [4.939, -0.043, 13.65], [4.455, 5.193, 6.142], [5.246, 6.572, 5.78], [1.819, 4.564, 6.507], [6.369, 0.388, 12.997], [4.248, 5.209, 7.8], [3.484, 0.534, 13.105], [0.812, 4.004, 10.581], [1.234, 3.709, 14.539], [0.056, 3.494, 11.844], [0.328, 7.123, 9.103], [9.602, 6.015, 13.126], [8.869, 9.641, 12.302], [2.0, 5.025, 10.793], [0.644, 3.569, 9.011], [4.739, 2.2, 7.857], [10.146, 8.079, 6.729], [4.772, 8.794, 7.118], [8.521, 6.561, 12.074], [6.522, 4.073, 8.192], [7.016, 1.912, 6.579], [3.622, 9.763, 9.296], [6.17, 6.789, 8.238], [6.264, 0.365, 11.365], [5.922, 2.996, 7.1], [5.887, 7.631, 6.865], [7.523, 1.065, 10.593], [8.675, 8.676, 7.213], [2.425, 9.838, 13.243], [8.685, 10.321, 7.262], [2.014, 1.683, 16.396], [0.257, 4.085, 6.404], [2.465, 3.141, 7.028], [5.611, 3.939, 12.184], [2.119, 8.528, 7.547], [7.323, 1.287, 9.028], [10.026, 3.853, 7.857], [3.101, 0.407, 6.961], [5.366, 3.873, 5.84], [5.591, 5.507, 11.81], [0.922, 7.451, 7.61], [6.952, 3.124, 12.53], [5.308, 5.468, 10.233], [9.201, 5.213, 8.258], [4.238, 6.515, 14.219], [6.928, 6.265, 12.244], [3.167, 1.871, 7.709], [7.318, 8.254, 6.375], [10.268, 2.142, 22.892], [8.913, 9.146, 24.352], [3.662, 5.642, 24.362], [8.912, 5.641, 24.353], [10.281, 5.641, 22.885], [7.611, 3.889, 23.991], [10.28, 9.143, 22.883], [10.053, 5.546, 20.735], [1.486, 6.114, 16.95], [9.924, 9.111, 20.817], [2.366, 7.391, 23.992], [7.618, 7.392, 23.983], [2.249, 5.642, 20.467], [8.854, 0.406, 22.402], [6.463, 2.144, 24.42], [0.795, 1.915, 18.858], [8.498, 7.388, 20.294], [3.604, 3.884, 22.411], [2.183, 2.019, 20.484], [2.358, 0.394, 23.999], [9.779, 2.356, 17.492], [4.618, 0.386, 18.688], [5.465, 5.426, 17.178], [5.088, 5.14, 14.518], [6.054, 9.181, 18.779], [1.21, 2.142, 24.421], [6.133, 3.889, 22.607], [5.928, 2.098, 19.085], [3.11, 3.822, 20.334], [5.028, 5.642, 22.889], [0.885, 3.889, 22.609], [6.473, 5.647, 24.412], [4.656, 3.853, 19.11], [6.898, 7.276, 18.884], [3.617, 7.394, 22.407], [6.132, 0.396, 22.607], [5.016, 2.143, 22.898], [4.764, 1.956, 20.768], [3.367, 0.324, 20.351], [7.476, 9.166, 20.362], [6.474, 9.14, 24.413], [7.499, 5.495, 20.563], [6.143, 7.394, 22.595], [1.906, 7.426, 18.913], [7.611, 0.395, 23.99], [10.033, 2.276, 20.527], [5.028, 9.144, 22.891], [0.628, 9.12, 19.149], [3.654, 2.145, 24.38], [3.383, 7.481, 20.354], [8.855, 3.883, 22.403], [8.68, 3.888, 20.224], [1.221, 5.645, 24.416], [4.761, 9.142, 20.714], [3.662, 9.145, 24.363], [4.801, 5.925, 20.684], [0.884, 0.396, 22.608], [3.603, 0.406, 22.412], [6.041, 5.475, 19.161], [4.872, 2.221, 16.931], [2.36, 3.889, 23.998], [8.905, 2.144, 24.371], [7.069, 3.516, 15.904], [0.895, 7.393, 22.598], [7.452, 2.228, 20.53], [8.868, 7.394, 22.398], [8.527, 0.424, 20.27], [0.716, 5.708, 18.991], [2.139, 9.188, 20.6], [1.22, 9.139, 24.414], [4.199, 7.975, 18.454], [1.595, 3.819, 18.792], [9.897, 7.459, 18.865], [6.331, 9.175, 16.806], [2.66, 7.896, 17.116], [9.771, 4.114, 13.933], [2.104, 0.341, 18.6], [9.997, 0.262, 18.896], [5.155, 7.859, 14.099], [9.597, 5.035, 15.617], [2.006, 5.288, 15.47], [1.51, 7.802, 11.795], [5.167, 8.91, 15.533], [3.499, 0.763, 17.159], [3.24, 3.889, 15.777], [3.642, 6.907, 15.776], [1.166, 8.89, 17.048], [8.792, 3.708, 16.788], [5.293, 4.011, 16.099], [2.54, 6.092, 13.884], [9.282, 2.705, 14.949], [7.143, 0.494, 18.736], [7.246, 3.734, 18.508], [3.595, 9.6, 16.251], [9.483, 4.733, 18.371], [2.387, 6.284, 12.044]]}, "run_times": ["melt and quench of 2 cells with the learned potential PET-MAD, 64 runs (168 atoms): 3,096 to 5,842 s each on 4 vCPUs (AMD EPYC, Intel Xeon).", "r²SCAN relaxation, 127 runs (168 atoms): 116 to 860 s each on 16 vCPUs (AMD EPYC, Intel Xeon).", "HSE06 single point, 4 runs (168 atoms): 423 to 811 s each on 16 vCPUs (AMD EPYC, Intel Xeon)."]}